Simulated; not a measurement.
{"formula": "HfZrNiRh", "space_group": "F-43m", "property": "Bader charges", "method": {"name": "r²SCAN, with Bader's analysis of the density", "program": "our DFT code", "known_error": "In our tests on over 100 crystals, our DFT code's and VASP's mean charges of an element differed by 0.01 e in the median, and by about 0.3 e at most, in perchlorates, where our DFT code's match a calculation with all the electrons."}, "notes": ["A Bader charge is not an oxidation state: in a salt it's usually smaller, and in an alloy it also counts how the atoms share the space.", "Our own script averages the atoms' charges, and gives any maximum of the density on a bond between two like atoms of a non-metal or metalloid to those atoms.", "Electrons between the atoms, as in an electride, count as an atom's unless the density has a maximum there.", "The values leave out spin–orbit coupling."], "values": {"mean_charges_e": {"Hf": 1.49, "Zr": 1.51, "Ni": -1.13, "Rh": -1.87}, "mean_basin_volumes_Å3": {"Hf": 14.1, "Zr": 13.7, "Ni": 17.1, "Rh": 22.4}}, "structure": {"cell": {"a": 6.457}, "sites": [["Hf", "4a", 0, 0, 0], ["Zr", "4b", 0.5, 0.5, 0.5], ["Ni", "4c", 0.25, 0.25, 0.25], ["Rh", "4d", 0.75, 0.75, 0.75]], "relaxed_in": "r²SCAN", "starting_structure": "a calculated one from the Alexandria database"}, "ground_state": {"method": "r²SCAN", "program": "our DFT code", "energy_above_hull_meV_per_atom": 123, "magnetic_order": "none"}, "run_times": {"this_property": ["Our DFT code, r²SCAN single point with Bader charges (4 atoms, 15×15×15 k-mesh): 13 s on 4 vCPUs (AMD EPYC)."]}}